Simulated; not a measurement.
{"material": "amorphous SiO₂/largely crystalline HfO₂ with an oxide layer of 75% Ta and 25% Cs", "family": "dipole layers between amorphous silica and largely crystalline hafnia", "design": {"dopant": "Ta", "codopant": "Cs", "share": 25}, "added_cations_1e14_per_cm2": {"Cs": 1.81, "Ta": 5.44}, "method": "Learned potentials made this structure. NEP89 quenched the two films, and PET-MAD relaxed them, and then, with every mass set to 25 u, melted the middle of the stack at 5000 K, held it at 3200 K for 4.5 ps, cooled it to 1400 K in 9 ps and then to 100 K, and relaxed it. r²SCAN at 500 eV (PAW, Γ point, dipole correction) then relaxed it for up to 12 steps, towards 0.12 eV/Å. Atoms tagged 0 stayed where the potentials put them, and those tagged 2 moved as one body. The undoped stacks' and crystalline oxides' values were calculated beforehand in the DFT code, with the same PAW files. A threshold shift is the vacuum step of a blank, which is the same stack with a layer of HfO₂, less this stack's.", "check_against_measurements": "This method missed its check: for six elements, differences between mean shifts were 0.32 V off, where 0.25 was allowed and predicting no change gives 0.44. That supports a large change's direction, and not its size. The other quantities are unchecked. No measured shift was compared for Cs.", "limits": "There is no silicon channel, gate metal or fixed charge, and the layer was put at the interface by hand. The potentials have no explicit long-range electrostatics. PET-MAD's energies favour large dipoles more than r²SCAN's do, so it probably exaggerates differences between layers. The slab's free faces can set its gap. The melt's height is fixed by an assumed volume for each oxide, which the added thickness mostly repeats.", "note": "This is one small glass. Its step scatters from glass to glass by 0.6 to 1.2 V, depending on the layer, so only the mean of many is a prediction. A state's shares are as the DFT code divides it among the atoms, and another division would give other shares.", "zero_of_the_shifts": "The blank only adds HfO₂ to HfO₂, which should shift nothing, yet its vacuum step lies 0.26 ± 0.05 V from that of the stack with no layer, for an unknown cause. So the zero of these shifts is unsure by about that much, and those from the blank were mostly more negative than the measured ones.", "threshold_shift_of_all_cells_V": {"mean": -0.837, "standard_error": 0.093, "cells": 128, "mean_from_the_stack_with_no_layer": -0.572}, "r2SCAN": {"vacuum_step_hafnia_less_silica_eV": -0.522, "slab_gap_eV": 3.891, "highest_filled_state_shares": {"O": 0.95, "Si": 0.0, "Hf": 0.05, "Ta": 0.0, "Cs": 0.0}, "lowest_empty_state_shares": {"O": 0.36, "Si": 0.0, "Hf": 0.03, "Ta": 0.6, "Cs": 0.0}, "threshold_shift_V": -0.485, "largest_force_left_eV_per_angstrom": 0.071, "dopants": {"Cs": {"effective_coordination_number": 6.89, "oxygen_bond_angstrom": 3.209, "share_of_its_oxygens_on_Si": 0.2, "share_of_its_oxygens_on_Hf": 0.47}, "Ta": {"effective_coordination_number": 4.74, "oxygen_bond_angstrom": 1.927, "share_of_its_oxygens_on_Si": 0.18, "share_of_its_oxygens_on_Hf": 0.5}}, "Si_O_Si_bridges": 46, "oxygens_on_one_Si": 4, "O_O_bonds": 0}, "structure_from_the_learned_potentials": {"cell_angstrom": [10.5, 10.5, 30.0], "elements": "O Si O Si O O O O O O Si O Si O O O O Si O Si O O O Si O O Si O O O O Si Si Si O O Si O Si O O O O O O O Si Si Si O Si O Si Si O Si O O O O Si O Si Si O O O O O O Si O O Hf O O Hf Hf Hf Hf O Hf O O Hf O Hf Hf Hf Hf O Hf O O O Hf O O Hf Hf O O O O O O O O O O O Hf Hf O O O O O Hf O Hf Hf O Hf Hf O O O Hf O O O O O O O Hf O O O O O O O Ta O Cs O O Ta O Ta O O O O O O Cs O O O Ta O Ta O Ta O", "tags": "011100111010010010100100011001100000111000110001110100000111101111111011211212222112122221111221122112222122121211212221211211122221121111121211111111111111111111111111", "positions_angstrom": [[3.092, 1.121, 7.598], [0.503, 8.272, 11.714], [4.935, 6.35, 10.087], [6.017, 10.022, 11.293], [2.183, 6.984, 5.807], [3.866, 6.94, 7.848], [2.08, 2.338, 9.395], [0.193, 7.13, 10.581], [2.606, 0.862, 11.851], [9.058, 6.115, 8.516], [2.843, 10.064, 10.944], [5.565, 9.463, 7.44], [1.804, 0.98, 8.564], [0.101, 3.755, 9.518], [3.583, 2.873, 5.784], [0.832, 9.074, 6.446], [9.987, 9.565, 11.481], [8.568, 6.41, 7.006], [2.0, 10.212, 9.548], [7.041, 9.083, 8.002], [3.903, 4.361, 8.081], [0.193, 7.377, 13.031], [1.005, 6.893, 8.119], [4.42, 4.039, 6.567], [9.868, 6.897, 6.117], [6.086, 8.421, 11.784], [5.796, 2.413, 12.836], [9.535, 0.22, 5.438], [8.294, 2.97, 8.067], [9.479, 1.229, 9.831], [4.47, 9.985, 10.661], [8.001, 0.454, 5.97], [0.483, 0.132, 6.172], [3.167, 1.306, 5.993], [6.786, 10.088, 5.232], [8.024, 4.979, 6.383], [1.678, 3.767, 10.046], [6.655, 8.285, 9.391], [7.759, 4.666, 11.653], [7.524, 7.674, 7.248], [7.779, 2.079, 5.792], [0.487, 0.898, 7.619], [7.491, 10.289, 10.532], [8.939, 5.164, 12.681], [7.997, 10.326, 7.5], [5.934, 3.531, 6.774], [3.774, 6.914, 6.203], [9.209, 2.862, 9.45], [2.639, 2.325, 12.533], [2.064, 8.792, 11.663], [7.532, 3.424, 6.716], [7.243, 6.1, 11.046], [3.947, 5.738, 8.954], [5.308, 9.598, 5.843], [4.627, 8.132, 5.492], [0.841, 7.464, 6.595], [4.285, 0.281, 5.426], [6.524, 3.741, 12.208], [6.019, 0.855, 12.266], [9.453, 8.84, 9.117], [9.113, 10.14, 10.202], [4.343, 5.45, 5.739], [10.159, 7.255, 9.082], [6.22, 7.265, 10.574], [8.339, 3.615, 10.577], [1.877, 3.46, 11.648], [4.204, 2.723, 12.793], [2.555, 5.154, 9.803], [6.452, 2.358, 14.318], [1.712, 0.873, 5.361], [9.832, 6.13, 13.66], [8.884, 6.836, 14.767], [3.634, 3.098, 22.761], [6.005, 8.01, 18.61], [10.289, 2.232, 15.922], [8.835, 8.344, 24.715], [1.443, 8.304, 19.245], [10.131, 3.093, 24.344], [2.22, 8.345, 23.243], [4.883, 3.093, 24.345], [6.355, 10.093, 22.953], [6.521, 1.334, 19.086], [7.059, 7.694, 16.844], [8.884, 6.592, 22.758], [8.938, 10.247, 20.569], [8.834, 1.346, 24.715], [10.131, 6.592, 24.343], [10.133, 10.092, 24.344], [7.468, 1.343, 23.24], [0.986, 4.911, 19.414], [5.698, 9.94, 19.254], [3.83, 3.08, 20.663], [7.639, 4.854, 21.12], [8.883, 10.092, 22.758], [3.586, 8.346, 24.719], [6.382, 4.821, 19.369], [10.442, 7.022, 19.597], [3.585, 4.85, 24.72], [2.219, 4.846, 23.244], [3.784, 6.465, 20.58], [2.854, 10.084, 19.184], [0.776, 4.843, 24.766], [3.585, 1.346, 24.718], [8.835, 4.845, 24.716], [1.106, 6.595, 22.955], [0.054, 5.144, 17.554], [8.885, 3.094, 22.757], [6.028, 8.342, 24.764], [10.188, 1.356, 20.968], [6.357, 3.093, 22.955], [1.83, 8.665, 17.311], [4.883, 10.092, 24.345], [1.146, 1.296, 19.514], [8.102, 8.424, 21.083], [6.027, 1.343, 24.766], [7.472, 6.592, 19.222], [1.106, 3.094, 22.956], [1.106, 10.095, 22.955], [7.47, 4.843, 23.24], [7.633, 1.32, 21.087], [2.218, 1.345, 23.244], [8.836, 6.556, 20.671], [2.391, 4.789, 21.092], [7.468, 8.344, 23.24], [4.187, 9.967, 20.686], [2.497, 3.186, 19.048], [4.988, 1.398, 20.636], [3.634, 10.094, 22.76], [4.882, 6.592, 24.344], [6.355, 6.593, 22.953], [3.635, 6.596, 22.76], [7.589, 3.137, 19.271], [0.215, 9.906, 19.534], [0.777, 8.344, 24.768], [4.969, 4.775, 20.889], [2.421, 1.45, 21.077], [9.054, 3.054, 20.641], [5.025, 8.098, 20.644], [10.106, 4.84, 20.831], [0.777, 1.343, 24.768], [2.386, 6.429, 19.079], [6.027, 4.842, 24.766], [8.116, 0.161, 18.836], [2.483, 8.295, 21.056], [3.257, 9.916, 17.142], [1.843, 1.168, 17.356], [7.893, 10.114, 15.253], [4.617, 8.66, 17.196], [0.201, 10.25, 14.757], [7.532, 6.126, 15.945], [6.922, 1.917, 17.043], [0.138, 4.079, 16.051], [1.837, 2.172, 13.921], [8.539, 4.23, 15.723], [0.378, 5.17, 14.486], [4.392, 1.082, 17.486], [6.267, 5.566, 14.823], [4.946, 3.257, 18.779], [3.339, 6.406, 15.379], [4.723, 3.527, 16.142], [0.04, 2.984, 19.161], [2.029, 3.663, 16.398], [3.529, 2.756, 17.394], [6.762, 4.852, 17.298], [6.671, 3.33, 15.968], [2.919, 10.434, 15.368], [1.238, 1.028, 15.335], [4.958, 6.311, 18.826]]}, "structure_after_r2SCAN": {"cell_angstrom": [10.5, 10.5, 30.0], "elements": "O Si O Si O O O O O O Si O Si O O O O Si O Si O O O Si O O Si O O O O Si Si Si O O Si O Si O O O O O O O Si Si Si O Si O Si Si O Si O O O O Si O Si Si O O O O O O Si O O Hf O O Hf Hf Hf Hf O Hf O O Hf O Hf Hf Hf Hf O Hf O O O Hf O O Hf Hf O O O O O O O O O O O Hf Hf O O O O O Hf O Hf Hf O Hf Hf O O O Hf O O O O O O O Hf O O O O O O O Ta O Cs O O Ta O Ta O O O O O O Cs O O O Ta O Ta O Ta O", "tags": "011100111010010010100100011001100000111000110001110100000111101111111011211212222112122221111221122112222122121211212221211211122221121111121211111111111111111111111111", "positions_angstrom": [[3.092, 1.121, 7.598], [0.378, 8.276, 11.755], [4.903, 6.362, 10.096], [5.958, 10.03, 11.286], [2.183, 6.984, 5.807], [3.866, 6.94, 7.848], [2.07, 2.345, 9.384], [0.147, 7.138, 10.596], [2.464, 0.855, 11.876], [9.058, 6.115, 8.516], [2.748, 10.057, 10.986], [5.565, 9.463, 7.44], [1.804, 0.98, 8.564], [0.08, 3.752, 9.484], [3.583, 2.873, 5.784], [0.832, 9.074, 6.446], [9.884, 9.57, 11.479], [8.568, 6.41, 7.006], [1.972, 10.211, 9.551], [7.041, 9.083, 8.002], [3.903, 4.361, 8.081], [-0.044, 7.411, 13.065], [1.005, 6.893, 8.119], [4.42, 4.039, 6.567], [9.868, 6.897, 6.117], [6.064, 8.428, 11.766], [5.714, 2.413, 12.809], [9.535, 0.22, 5.438], [8.294, 2.97, 8.067], [9.439, 1.232, 9.83], [4.381, 9.976, 10.729], [8.001, 0.454, 5.97], [0.483, 0.132, 6.172], [3.167, 1.306, 5.993], [6.786, 10.088, 5.232], [8.024, 4.979, 6.383], [1.649, 3.775, 10.026], [6.641, 8.26, 9.37], [7.689, 4.656, 11.644], [7.524, 7.674, 7.248], [7.779, 2.079, 5.792], [0.487, 0.898, 7.619], [7.417, 10.296, 10.467], [8.798, 5.169, 12.723], [7.997, 10.326, 7.5], [5.934, 3.531, 6.774], [3.774, 6.914, 6.203], [9.189, 2.864, 9.457], [2.55, 2.336, 12.518], [1.944, 8.794, 11.7], [7.532, 3.424, 6.716], [7.209, 6.086, 11.003], [3.947, 5.738, 8.954], [5.308, 9.598, 5.843], [4.627, 8.132, 5.492], [0.841, 7.464, 6.595], [4.285, 0.281, 5.426], [6.45, 3.722, 12.162], [5.988, 0.869, 12.24], [9.429, 8.845, 9.102], [9.055, 10.148, 10.186], [4.343, 5.45, 5.739], [10.148, 7.264, 9.086], [6.198, 7.271, 10.567], [8.332, 3.622, 10.589], [1.806, 3.471, 11.625], [4.124, 2.702, 12.706], [2.539, 5.151, 9.78], [6.267, 2.39, 14.326], [1.712, 0.873, 5.361], [9.585, 6.189, 13.733], [8.551, 6.853, 14.792], [3.133, 3.089, 22.813], [5.587, 7.999, 18.697], [10.002, 2.241, 15.826], [8.334, 8.336, 24.767], [0.98, 8.306, 19.278], [9.63, 3.084, 24.395], [1.719, 8.337, 23.294], [4.382, 3.085, 24.397], [5.854, 10.085, 23.005], [6.016, 1.309, 19.099], [6.656, 7.65, 16.897], [8.383, 6.584, 22.81], [8.446, 10.239, 20.604], [8.333, 1.338, 24.767], [9.63, 6.584, 24.395], [9.632, 10.084, 24.396], [6.967, 1.335, 23.292], [0.517, 4.912, 19.483], [5.278, 9.907, 19.392], [3.353, 3.084, 20.731], [7.159, 4.851, 21.167], [8.382, 10.084, 22.81], [3.084, 8.338, 24.771], [5.919, 4.82, 19.423], [9.989, 7.017, 19.667], [3.084, 4.841, 24.771], [1.718, 4.838, 23.296], [3.312, 6.462, 20.635], [2.389, 10.086, 19.245], [0.275, 4.835, 24.818], [3.084, 1.338, 24.77], [8.334, 4.836, 24.768], [0.605, 6.587, 23.006], [-0.335, 5.157, 17.602], [8.384, 3.085, 22.809], [5.527, 8.334, 24.815], [9.707, 1.346, 21.008], [5.856, 3.084, 23.006], [1.406, 8.707, 17.342], [4.382, 10.084, 24.396], [0.67, 1.294, 19.584], [7.614, 8.415, 21.115], [5.526, 1.334, 24.818], [7.039, 6.567, 19.259], [0.605, 3.085, 23.008], [0.605, 10.087, 23.007], [6.968, 4.835, 23.292], [7.152, 1.298, 21.13], [1.717, 1.336, 23.296], [8.372, 6.548, 20.73], [1.905, 4.782, 21.138], [6.967, 8.335, 23.292], [3.714, 9.962, 20.756], [2.026, 3.127, 19.118], [4.494, 1.408, 20.659], [3.133, 10.086, 22.812], [4.381, 6.584, 24.396], [5.854, 6.584, 23.005], [3.134, 6.588, 22.811], [7.084, 3.113, 19.335], [-0.264, 9.896, 19.568], [0.276, 8.335, 24.819], [4.495, 4.778, 20.948], [1.929, 1.443, 21.142], [8.563, 3.043, 20.69], [4.543, 8.079, 20.717], [9.621, 4.827, 20.88], [0.276, 1.334, 24.819], [1.926, 6.432, 19.123], [5.526, 4.834, 24.817], [7.643, 0.152, 18.857], [1.992, 8.296, 21.099], [2.864, 9.925, 17.222], [1.504, 1.194, 17.354], [7.867, 10.131, 15.604], [4.219, 8.667, 17.288], [0.05, 10.356, 14.563], [7.185, 6.113, 15.982], [6.51, 1.906, 17.077], [-0.253, 4.104, 16.091], [1.77, 2.26, 13.925], [8.214, 4.251, 15.804], [0.113, 5.243, 14.592], [4.029, 1.066, 17.696], [5.934, 5.539, 14.85], [4.457, 3.328, 18.818], [3.038, 6.372, 15.54], [4.34, 3.403, 16.163], [-0.442, 2.981, 19.206], [1.648, 3.669, 16.482], [3.099, 2.728, 17.476], [6.374, 4.832, 17.327], [6.259, 3.321, 16.014], [2.677, 10.501, 15.442], [1.023, 1.118, 15.268], [4.515, 6.319, 18.88]]}, "run_times": ["melt and quench of 2 cells with the learned potential PET-MAD, 64 runs (168 atoms): 2,110 to 6,771 s each on 4 vCPUs (AMD EPYC, Intel Xeon).", "r²SCAN relaxation, 128 runs (168 atoms): 144 to 1,174 s each on 16 vCPUs (AMD EPYC, Intel Xeon).", "HSE06 single point, 4 runs (168 atoms): 467 to 1,101 s each on 16 vCPUs (AMD EPYC)."]}